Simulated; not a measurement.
{"formula": "BaMn2(P2O7)2", "space_group": "P-1", "property": "magnetic ground state among collinear orders", "method": {"name": "r²SCAN+U (U = 1.7 eV on Mn)", "program": "dft", "known_error": "On oxides and halides with a U in our tests, it told rightly whether a magnet has a net moment or is an antiferromagnet in 158 of 184, missed measured ordered moments by 0.3 μB on average, and gave an order to 10 of 11 that really have none. Its competing phases and elements may have used one too. Put on one zero, their energies agreed within 0.13 meV per atom in nine of ten, but about one magnetic run in fifty ended in another state."}, "notes": ["The moments are spins alone, and a site's is that within a sphere whose radius is about 0.4 of its atom's shortest bond.", "A label such as O7 counts that element's sites, in the structure's order.", "In our tests on oxides, the gap in r²SCAN with a U missed measured ones by 0.5 eV on average, and was about as often too wide as too narrow."], "caution": "Some of these results are doubtful; see the notes after them.", "structure": {"cell": {"a": 6.038, "b": 6.101, "c": 8.196, "alpha": 96.87, "beta": 100.2, "gamma": 105.08}, "sites": [["Ba", "1a", 0, 0, 0], ["Mn", "2i", 0.3798, 0.6918, 0.2324], ["P", "2i", 0.1764, 0.4697, 0.8028], ["P", "2i", 0.4797, 0.2448, 0.3356], ["O", "2i", 0.0726, 0.6872, 0.269], ["O", "2i", 0.2028, 0.647, 0.9546], ["O", "2i", 0.2558, 0.6036, 0.6566], ["O", "2i", 0.3164, 0.3664, 0.2372], ["O", "2i", 0.3288, 0.3059, 0.836], ["O", "2i", 0.4339, 0.0157, 0.2172], ["O", "2i", 0.4532, 0.2299, 0.5105]], "relaxed_in": "r²SCAN+U (U = 1.7 eV on Mn)", "starting_structure": "a guess, made by putting other elements into another crystal's structure, and relaxing or resizing it with learned potentials"}, "values": {"magnetic_order": "antiferromagnetic", "kind_of_order_is_decided_in_this_method": true, "net_moment_μB_per_formula_unit": 0.0, "site_moments_μB": {"Mn": [3.38, -3.38], "O7": [0.04, -0.04]}, "list_of_orders": [{"order": "the ground state's order (spins opposed in all of the Mn–Mn pairs at 4.87 Å, all at 5.14 Å, all at 5.21 Å and all at 5.37 Å)", "energy_meV_per_magnetic_atom": -2.0}, {"order": "spins opposed in none of the Mn–Mn pairs at 4.87 Å, all at 5.14 Å, none at 5.21 Å and all at 5.37 Å", "energy_meV_per_magnetic_atom": -1.6}, {"order": "spins opposed in all of the Mn–Mn pairs at 4.87 Å, none at 5.14 Å, all at 5.21 Å and none at 5.37 Å", "energy_meV_per_magnetic_atom": -0.4}, {"order": "parallel spins", "energy_meV_per_magnetic_atom": 0}]}, "ground_state": {"method": "r²SCAN+U", "program": "dft", "energy_above_hull_meV_per_atom": 0}, "notes_on_the_results": {"notes": ["By their coarse meshes of k-points, the list's energies can be several meV off.", "Spins are opposed in all of the Mn–Mn pairs at 4.87 Å and in all at 5.14 Å. The spins form alternating (001) layers, 3.7 to 4.3 Å apart.", "This is the lowest state found from 16 collinear starts. The list's distances and energies, per Mn, are from rougher runs with fewer k-points, on the structure relaxed from parallel spins. With the full k-points, and relaxed only where that promised a gain, this state lies 2.0 meV per Mn below parallel spins. Relaxing this order promised next to no gain, so its structure is the one to which the parallel start relaxed. The list leaves out further states, from +1.1 up.", "The electrons with a U may settle in several states, and this is the lowest that a search found in this cell."]}}